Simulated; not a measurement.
{"property": "adsorption energy", "adsorbate": "SiF4", "adsorbate_name": "silicon tetrafluoride", "adsorbate_formula": "F4Si", "surface": "bare amorphous InGaZnO₄", "series": ["Adsorption of the compounds SiX4 on bare amorphous InGaZnO₄, changing the ligands"], "definition": "The energy of the slab with one adsorbate, less those of the relaxed clean slab and the free adsorbate, so that a negative one means binding. It has no zero-point, thermal or spin–orbit term.", "method": "Plane-wave PAW DFT, with a dipole correction and Gaussian smearing of 0.01 eV, extrapolated to none. r²SCAN+rVV10 relaxed the slabs at a cutoff of 570 eV with the Γ point. rev-vdW-DF2, RPBE-D3, HSE06-D3 and ωB97M-V are self-consistent single points on those structures, at 510 eV (570 for ωB97M-V). D3 is the dftd3 library's, with zero damping for RPBE and Becke–Johnson damping for HSE06. The free adsorbate is in a box, at Γ. The DFT code's cutoffs are the middle of a smooth edge, and its single points have its search for lower electronic states. The slab's runs have no spin, and that with the adsorbate was tested for a magnetic state.", "slab": "The slab was cut from a glass that the learned potential PET-MAD-S 1.6 quenched from the melt, and that r²SCAN+rVV10 relaxed to zero stress. Its lower part is held, and carries three split water molecules. That potential placed the water, and annealed the slab, and r²SCAN+rVV10 then chose among several forms. Its cell has 51 O, 12 Zn, 12 In, 12 Ga and 6 H, and one adsorbate on one side, which is 0.86 per nm².", "search": "The learned potential PET-MAD with D3 and another learned potential proposed poses from 208 starts and 48 further moves. DFT took a few steps in 10 trials, and went on to relax 3. The search was for the whole molecule, and didn't look for its reactions, whose products may lie much lower. Starts were put in contact, so a barrier may lie between the gas and a structure here.", "known_errors": "Against 25 measured energies of small molecules on bare MgO, TiO₂ and ZnO, r²SCAN+rVV10 passed our check. It missed them by 0.12 eV on average (20% of their mean), always binding too strongly, and changes between like cases by 0.08 eV (23%). The other methods' errors in the energies were 9% in rev-vdW-DF2, 17% in RPBE-D3, 24% in HSE06-D3 and 19% in ωB97M-V. None of those adsorbates had F or Si, so this case counts as unchecked. In 76 adsorptions of molecules on silicon and, less often, its oxide and nitride, mostly weak ones, the mean differences from our values corrected to CCSD(T) were 8% (0.05 eV) for r²SCAN+rVV10, 10% for rev-vdW-DF2, 12% for ωB97M-V, 15% for RPBE-D3 and 17% for HSE06-D3. In 70 random cases, two searches that were at least as thorough as this one differed by over 0.05 eV in five (by up to 1.2 eV, or about 50%), and in a sixth only one of them found a minimum with the molecule whole. So a lower structure is missed in a few per cent or more. In 25 cases, 1.3 to 2 times the area moved the energy by 0.02 eV on average (1%), and 0.19 at most. In 27 cases on nine crystalline faces, a slab half as thick again moved it by 0.01 eV on average (1%) and 0.08 at most, but on rutile TiO₂(110) the thickness moved it by up to 0.3 eV (12%). ", "notes": ["This is one patch of 1.2 nm² of one glass, whose sites differ from each other and from other patches'."], "adsorption_energy_eV": {"r²SCAN+rVV10": -2.02, "rev-vdW-DF2": -1.41, "RPBE-D3": -0.91, "HSE06-D3": -1.8, "ωB97M-V": -2.04}, "agreement": "The 5 functionals agree on the sign. They span 1.13 eV, or 56% of r²SCAN+rVV10's value.", "log10_of_the_desorption_rate_per_s": {"about": "Only an estimate, which takes the binding energy for the barrier. Its prefactor of 1e16 per second is assumed, and could be off by two or three powers of ten. Each 0.1 eV of error in the energy is about another, and r²SCAN+rVV10 mostly binds too strongly, so the true rate is probably higher, and may lie outside the range. A reaction may come first.", "150 °C": {"r²SCAN+rVV10": -8, "range_over_the_functionals": [-8, 5]}, "300 °C": {"r²SCAN+rVV10": -2, "range_over_the_functionals": [-2, 8]}}, "in_r²SCAN+rVV10": {"geometry": {"about": "A bond here is a distance within 0.4 Å of the sum of two covalent radii, or 0.3 Å with H.", "binding": "Its Si is bonded to 2 O of the surface; 1 of its F is bonded to 1 Zn of the surface; 1 of its F is bonded to 1 Ga of the surface; 1 of its F is bonded to 1 In of the surface.", "bonds_to_the_surface": {"adsorbate Si (which had bonds to 4 F) to surface O (which had bonds to 1 Ga and 1 In)": {"ang": [1.76], "bond_index_ICOBI": [0.55]}, "adsorbate Si (which had bonds to 4 F) to surface O (which had bonds to 1 Ga, 1 In and 1 Zn)": {"ang": [1.9], "bond_index_ICOBI": [0.45]}, "adsorbate F (which had bonds to 1 Si) to surface Zn (which had bonds to 3 O)": {"ang": [1.99], "bond_index_ICOBI": [0.14]}, "adsorbate F (which had bonds to 1 Si) to surface Ga (which had bonds to 4 O)": {"ang": [2.1], "bond_index_ICOBI": [0.25]}, "adsorbate F (which had bonds to 1 Si) to surface In (which had bonds to 4 O)": {"ang": [2.3], "bond_index_ICOBI": [0.2]}}, "height_of_its_lowest_F_over_the_outermost_O_ang": 0.21, "its_most_changed_bonds_free_and_adsorbed_ang": {"Si–F": [[1.559, 1.742], [1.559, 1.731], [1.559, 1.722], [1.559, 1.597]]}, "largest_move_in_the_slab_but_for_H_ang": {"O": 0.5}, "shortest_distance_to_its_periodic_images_ang": 8.08}, "parts_of_the_energy_eV": {"straining_the_slab": 1.14, "straining_the_adsorbate": 4.21, "joining_the_two_in_those_shapes": -7.37}, "rVV10's_term_within_the_whole_eV": -0.39, "bader_charges_e": {"net_on_the_adsorbate's_atoms": 0.01, "at_its_closest_bonds_before_and_after": {"surface O (which had bonds to 1 Ga and 1 In)": [-1.18, -1.41], "adsorbate Si (which had bonds to 4 F)": [3.4, 3.38], "surface O (which had bonds to 1 Ga, 1 In and 1 Zn)": [-1.27, -1.41], "surface Zn (which had bonds to 3 O)": [1.28, 1.34]}}, "dipole_of_the_free_adsorbate_debye": 0.0, "shift_of_the_vacuum_level_on_adsorption_eV": 0.5, "vibrations": {"about": "Harmonic and unscaled. The slab is fixed but for atoms bonded to the adsorbate (unless 6.5 or more times as heavy as their partner), so some modes are partly the slab's. The zero-point change is with all of it fixed. The adsorbed list has only modes with over 12% of their kinetic energy on the adsorbate, so it may lack the Si–O stretching against the surface, in which mostly the slab's lighter atom moves. Modes against the surface are rough, and those under 100 cm⁻¹ aren't listed.", "free_per_cm": [1028, 1026, 1025, 790, 381, 380, 380, 260, 259], "adsorbed_per_cm": [877, 770, 669, 632, 607, 588, 556, 515, 491, 444, 435, 399, 362, 324, 301, 279, 262, 239, 220, 215, 207, 189, 164, 132, 123, 120, 110, 106], "change_of_zero_point_energy_on_adsorption_eV": 0.03}, "other_relaxed_structures": [{"binding": "It is split into F3Si (bonded to the surface's O) and F (bonded to the surface's Ga). Within the adsorbate 1 Si–F bond opened. Within the slab 1 Ga–O bond opened.", "energy_from_the_same_zero_eV": -1.83}], "structure": {"about": "In Å, from the slab's nearest atom, with z along the outward normal.", "cell_ang": [[10.829, 0.0, 0.0], [0.318, 10.751, 0.0], [0.0, 0.0, 28.0]], "adsorbate": ["Si -0.99 -1.41 0.38", "F -0.87 -1.24 1.96", "F -1.81 -2.93 0.53", "F -2.48 -0.54 0.28", "F 0.47 -2.33 0.21"], "nearest_atoms_of_the_slab": ["O 0.00 0.00 0.00", "O -1.36 -1.64 -1.47", "Zn -1.90 -3.58 -1.35", "Ga -2.71 -0.27 -1.78", "In 1.76 -0.75 -0.86", "O -2.10 1.47 -1.47", "O 1.38 -2.16 -2.33", "Zn 1.40 -4.01 -2.02", "O -4.44 -0.75 -2.01", "O -3.74 -3.70 -1.84", "Ga -0.26 1.43 -1.11", "O -0.56 -4.81 -2.08", "O 3.65 -0.32 -0.55", "In -0.35 -1.64 -3.48"]}}, "orbital_levels_from_the_vacuum_eV": {"about": "A thin slab's edges differ from a thick crystal's, and may be those of either face. An empty level within 1.2 eV of the vacuum is left out.", "r²SCAN+rVV10": {"clean_slab_over_the_whole_zone": {"highest_filled": -7.22, "lowest_empty": -5.28}, "free_adsorbate": {"highest_filled": -11.15}, "with_the_adsorbate_on_the_mesh": {"highest_filled": -7.85, "lowest_empty": -5.81, "shares_of_those_on_the_adsorbate": [0.0, 0.01]}}, "HSE06": {"clean_slab_over_the_whole_zone": {"highest_filled": -8.01, "lowest_empty": -4.99}, "free_adsorbate": {"highest_filled": -12.4}, "with_the_adsorbate_on_the_mesh": {"highest_filled": -8.72, "lowest_empty": -5.52, "shares_of_those_on_the_adsorbate": [0.0, 0.01]}}}, "runs_below": "They are those on the slab with its adsorbate, and any that ran out of memory. The references' had like inputs, and are left out with their warnings. The first steps were stopped after six on purpose, which the DFT code can call a failure.", "run_times": ["relaxations with a learned potential, and not DFT (98 atoms): 34 s on one shared H100.", "search for poses with the learned potential PET-MAD-S 1.6.0 and D3 (98 atoms): 1,232 s on 16 vCPUs (AMD EPYC).", "r²SCAN+rVV10 first steps from several poses in the DFT code, 3 runs (98 atoms): 195 to 434 s each on 8 vCPUs (AMD EPYC, Intel Xeon).", "r²SCAN+rVV10 relaxation, 3 runs (98 atoms): 87 to 196 s each on 8 vCPUs (AMD EPYC, Intel Xeon).", "r²SCAN+rVV10 forces at displaced structures, for vibrations, in the DFT code (98 atoms): 1,223 s on 8 vCPUs (AMD EPYC).", "r²SCAN+rVV10 single point, 2 runs (98 atoms): 79 to 408 s each on 8 vCPUs (AMD EPYC, Intel Xeon).", "rev-vdW-DF2 and RPBE single points (98 atoms): 49 s on 8 vCPUs (AMD EPYC).", "HSE06 single point (98 atoms): 366 s on 8 vCPUs (AMD EPYC).", "ωB97M-V single point (98 atoms): 1,118 s on 8 vCPUs (Intel Xeon)."]}